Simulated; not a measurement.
{"formula": "Ag4V2O7", "space_group": "Pbca", "property": "a calculation that gave no result", "of": "relaxed structure and ground state", "method": {"name": "rVV10", "program": "VASP 6.6.1", "in_general": "The crystal is relaxed with density functional theory in VASP, a plane-wave PAW code, using rVV10, a nonlocal van der Waals functional, with spin. DFT starts from a learned potential's guess (PET-MAD or PET-OMat) where that lies near the starting structure, and from the starting structure too where the guess goes far. A few collinear magnetic orders are tried wherever a moment survives, and the relaxation keeps the starting symmetry unless such an order lowers it. All this is at 0 K, for perfectly ordered crystals, without zero-point energy, spin–orbit coupling or a Hubbard U. VASP gives the energies, forces and stresses, and our own optimiser moves the atoms and the cell, with the stress corrected for the finite cutoff."}, "notes": ["Its times may leave out other runs that it had begun."], "structure": {"relaxed_in": null, "starting_structure": "a measured one from the Crystallography Open Database", "before_relaxation": {"space_group": "Pbca", "cell": {"a": 10.89, "b": 13.925, "c": 18.82}, "sites": [["Ag", "8c", 0.0009, 0.1409, 0.0898], ["Ag", "8c", 0.0018, 0.6235, 0.9165], ["Ag", "8c", 0.0091, 0.1146, 0.4176], ["Ag", "8c", 0.009, 0.1303, 0.9141], ["Ag", "8c", 0.2228, 0.1011, 0.6733], ["Ag", "8c", 0.2485, 0.1221, 0.3294], ["Ag", "8c", 0.2493, 0.1295, 0.8355], ["Ag", "8c", 0.2488, 0.1576, 0.161], ["V", "8c", 0.0142, 0.7493, 0.743], ["V", "8c", 0.0174, 0.0166, 0.2421], ["V", "8c", 0.2451, 0.0032, 0.9981], ["V", "8c", 0.2446, 0.7291, 0.5012], ["O", "8c", 0.01, 0.0818, 0.7089], ["O", "8c", 0.032, 0.622, 0.2105], ["O", "8c", 0.065, 0.5067, 0.3347], ["O", "8c", 0.085, 0.74, 0.324], ["O", "8c", 0.095, 0.6945, 0.6786], ["O", "8c", 0.127, 0.6926, 0.0009], ["O", "8c", 0.132, 0.0846, 0.0049], ["O", "8c", 0.144, 0.2381, 0.7584], ["O", "8c", 0.159, 0.5031, 0.0694], ["O", "8c", 0.168, 0.232, 0.4251], ["O", "8c", 0.168, 0.6114, 0.5003], ["O", "8c", 0.172, 0.0289, 0.2271], ["O", "8c", 0.172, 0.2333, 0.5783], ["O", "8c", 0.179, 0.5078, 0.9175]]}}, "notes_on_the_results": {"notes": ["It was stopped before it finished."]}, "run_times": {"this_calculation": ["The learned potential PET-OMat, first guess at the structure, which DFT may not use (208 atoms): 1.9 min on 4 vCPUs (AMD EPYC).", "VASP, rVV10 single point, 2 runs (208 atoms, 2 k-points, spin-polarised, light settings): 4.2 to 5.7 h each on 32 vCPUs (AMD EPYC).", "The learned potential PET-OMat, finite-difference Hessian to precondition DFT's relaxation, 2 runs (208 atoms): 2.1 to 2.5 min each on 4 vCPUs (AMD EPYC).", "VASP, rVV10 relaxation, unfinished, 2 runs (208 atoms, 2 k-points): 5.0 to 10 h each on 32 vCPUs (AMD EPYC).", "Together these used 798 vCPU-hours."]}}